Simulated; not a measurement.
{"formula": "CaCo2SiB", "space_group": "I4mm", "property": "plasma frequency and Fermi velocity", "method": {"name": "r²SCAN", "program": "The DFT code and BoltzTraP2 26.3.1", "known_error": "In our tests on 28 metals, its plasma frequencies missed the measured ones by 13% in the median and were mostly too high, most of all in the magnets Fe and FeSn, at 1.7 and 2.6 times the measured."}, "notes": ["BoltzTraP2 interpolated the bands from 264 irreducible k-points. The sums over the Fermi surface are at 300 K, without spin–orbit coupling. The plasma frequency is Drude's, unscreened. All electrons are taken to have one mean free path λ, which isn't calculated. Correlations that make electrons heavier are left out.", "The remaining notes are on the crystal's structure and ground state.", "r²SCAN puts the magnetic metals Cr, Fe and Co too low in energy beside many of their compounds, so one that has been made can seem unstable, most of all where that element is among its competing phases."], "values": {"plasma_frequency_eV": 3.95, "rms_fermi_velocity_1e5_m_per_s": 4.42, "resistivity_times_mean_free_path_1e-16_ohm_m2": 14.1, "lowest_plasma_frequency_eV": 3.51, "highest_plasma_frequency_eV": 4.71, "resistivity_times_mean_free_path_along_best_axis_1e-16_ohm_m2": 10.4, "resistivity_times_mean_free_path_along_worst_axis_1e-16_ohm_m2": 17.2}, "structure": {"cell": {"a": 3.681, "c": 10.097}, "sites": [["Ca", "2a", 0, 0, 0], ["Co", "4b", 0, 0.5, 0.2304], ["Si", "2a", 0, 0, 0.3492], ["B", "2a", 0, 0, 0.6522]], "relaxed_in": "r²SCAN", "starting_structure": "a calculated one from the Open Quantum Materials Database"}, "ground_state": {"method": "r²SCAN", "program": "dft", "energy_above_hull_meV_per_atom": 87, "magnetic_order": "none"}, "notes_on_the_results": {"notes": ["The plasma frequency is 3.51 eV in the ab plane and 4.71 along c, with a root mean square of 3.95. On their own k-mesh, these sums have 0.42 states per eV and atom at the Fermi level.", "The resistivity times λ is 17.2 × 10⁻¹⁶ Ω m² in the ab plane and 10.4 along c, with a harmonic mean of 14.1."]}, "run_times": {"this_property": ["r²SCAN single point with band energies, 3 runs (5 atoms, 800 k-points): from 18 s (bands at 108 k-points) to 33 s (bands at 320 k-points) on 4 vCPUs (Intel Xeon), summing to 79 s.", "BoltzTraP2, band interpolation and Boltzmann transport, 2 runs (5 atoms, 4 bands): 6 s (108 irreducible k-points) and 6 s (264 irreducible k-points) on 4 vCPUs (AMD EPYC).", "Together these used 6.1 vCPU-minutes."]}}